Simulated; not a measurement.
{"formula": "KH2S4", "space_group": "P1", "property": "spin–orbit splittings at the band edges", "method": {"name": "r²SCAN with spin–orbit coupling", "program": "dft", "known_error": "In our tests on 11 semiconductors with no atom heavier than tellurium, r²SCAN's split-off energies were typically 5% under the measured ones (in Carrier and Wei, arXiv:cond-mat/0403409), while its gaps are usually too narrow, and its spin splittings have had only one test against measurement (Sakano et al., arXiv:1205.3005)."}, "notes": ["The bands, and so the gap, were made self-consistent with spin–orbit coupling, with no atom moved.", "Coordinates of k are in the reciprocal axes of the conventional cell.", "The remaining notes are on the crystal's structure and ground state.", "The gap in r²SCAN+rVV10 is typically 20 to 30% too narrow, by our tests."], "caution": "The crystal's structure or ground state is in some doubt; see the notes after the results.", "values": {"r²SCAN_gap_without_the_coupling_eV": 1.89, "r²SCAN_gap_with_the_coupling_eV": 1.89, "valence_top_at": "zone-boundary point k = (0, 0.5, 0)", "conduction_bottom_at": "near k = (0.42, 0.58, 0.33)", "valence_spin_splitting_meV": 0, "valence_spin_splitting_coefficient_α_eV_Å": "under 0.05", "conduction_spin_splitting_meV": 3}, "structure": {"cell": {"a": 4.619, "b": 7.217, "c": 10.381, "alpha": 60.47, "beta": 81.1, "gamma": 79.53}, "sites": [["K", "1a", 0, 0, 0], ["K", "1a", 0.4943, -0.0202, 0.5062], ["H", "1a", 0.0388, 0.2422, 0.6646], ["H", "1a", 0.5692, 0.7487, 0.3466], ["H", "1a", 0.8484, 0.4459, 0.1634], ["H", "1a", 0.8235, 0.6248, 0.8266], ["S", "1a", 0.3717, 0.335, 0.1211], ["S", "1a", 0.3677, 0.4498, 0.8951], ["S", "1a", 0.5613, 0.5258, 0.1755], ["S", "1a", 0.3032, 0.3226, 0.6261], ["S", "1a", 0.8579, 0.659, 0.3679], ["S", "1a", 0.564, 0.0577, 0.7764], ["S", "1a", 1.058, -0.0706, 0.3105], ["S", "1a", 1.0563, 0.7274, 0.8096]], "relaxed_in": "r²SCAN+rVV10", "starting_structure": "a calculated one from the Alexandria database"}, "ground_state": {"method": "r²SCAN+rVV10", "program": "dft", "energy_above_hull_meV_per_atom": 81, "magnetic_order": "none"}, "notes_on_the_results": {"notes": ["Without the coupling, neither edge is a threefold level that lies clear of the other bands, so no split-off energy is given.", "Spins at the valence edge: the band's two branches lie within 1 meV of each other. Near the zone-boundary point k = (0, 0.5, 0) they have no splitting that is linear in k, or one with a coefficient under 0.05 eV Å. The fit gives about 0.023, which is too small to be resolved here.", "Spins at the conduction edge: the band's two branches lie 3.2 meV apart. The edge is a valley away from the k-points at which time reversal makes them meet, so it has no linear coefficient.", "The remaining notes are on the crystal's structure and ground state.", "The crystal's relaxation moved far from the starting structure.", "The crystal's strongest bonds, judged by their lengths, formed layers before its relaxation, and now form a three-dimensional network.", "Started from a learned potential's guess instead, DFT relaxes the crystal into another form, with space group P1 and 21.86 Å³ per atom, which is 3 meV per atom lower."]}, "run_times": {"this_property": ["r²SCAN single point (14 atoms, 36 k-points): 24 s on 4 vCPUs (Intel Xeon).", "r²SCAN single point (14 atoms, 140 k-points): 19 s on 16 vCPUs (Intel Xeon).", "r²SCAN single point with band energies, 2 runs (14 atoms, 36 k-points): 11 s (bands at 128 k-points) and 14 s (bands at 68 k-points) on 16 vCPUs (Intel Xeon).", "r²SCAN+SOC single point with band energies (14 atoms, 36 k-points, with a search for the band edges over many further k-points): 37 s on 16 vCPUs (Intel Xeon).", "Together these used 23 vCPU-minutes."]}}